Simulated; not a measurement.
{"formula": "Mg3Au2In3", "space_group": "P-62m", "property": "electric field gradients and quadrupole couplings", "method": {"name": "r²SCAN", "program": "dft", "known_error": "These runs use's own PAW data, which differ from the ground state's."}, "notes": ["The gradients are for atoms at rest. Vzz is the tensor's principal value of largest size. A coupling is the size of eQVzz/h, for the isotope's tabulated quadrupole moment Q (Stone, IAEA, INDC(NDS)-0833, 2021).", "Spin–orbit coupling is left out, which can move the gradients at and beside Au and In. In our tests it moved some heavy elements' by next to nothing, and Bi's in Bi₂Se₃ by over half."], "caution": "Some of these results are doubtful; see the notes after them.", "structure": {"cell": {"a": 7.611, "c": 3.289}, "sites": [["Mg", "3f", 0.4085, 0, 0], ["Au", "2d", "1/3", "2/3", 0.5], ["In", "3g", 0.7604, 0, 0.5]], "relaxed_in": "r²SCAN", "starting_structure": "a guess, made by putting other elements into another crystal's structure, and relaxing or resizing it with learned potentials"}, "values": {"sites": {"Mg": {"Vzz_1e21_V_per_m2": 1.25, "asymmetry": 0.43, "isotope": "25Mg", "quadrupole_coupling_size_MHz": 6.01, "highest_NQR_line_MHz": 1.74}, "Au": {"Vzz_1e21_V_per_m2": 11.2, "asymmetry": 0.0, "Vzz_axis": "along c", "isotope": "197Au", "quadrupole_coupling_size_MHz": 148, "highest_NQR_line_MHz": 74.0}, "In": {"Vzz_1e21_V_per_m2": 5.14, "asymmetry": 0.99, "isotope": "115In", "quadrupole_coupling_size_MHz": 96.0, "highest_NQR_line_MHz": 14.6}}}, "ground_state": {"method": "r²SCAN", "program": "dft", "energy_above_hull_meV_per_atom": 22, "magnetic_order": "none"}, "notes_on_the_results": {"notes": ["At Au, a coarser mesh of k-points changes the gradient by 9%.", "By Löwdin's projections in the DFT code, Au's d orbitals hold 9.76 electrons, and dxy + dx²−y² − (dxz + dyz)/2 − dz² is −0.05, with z along the axis of Vzz. These counts move charge from anions to cations, so they compare only between sites with like neighbours, and to about 0.03 electron. A positive imbalance makes Vzz more positive, but uneven p orbitals, which aren't counted, often outweigh it.", "The gradient at Au is less sure than the known error says. Those of linear gold(I) were 11 to 38% too small, and those of square-planar gold(III) up to 1.9 mm/s off, most of all where the measured one is near zero.", "At Mg and In, a coarser mesh of k-points may change the gradient by up to a quarter, or by 0.04 × 10²¹ V/m² where it is small.", "Where the asymmetry is near 1, Vzz's sign and axis say little."]}, "run_times": {"this_property": ["r²SCAN single point with electric field gradients (8 atoms, 3,025 k-points): 2.0 min on 4 vCPUs (Intel Xeon).", "r²SCAN single point with electric field gradients on a coarser k-mesh as a check (8 atoms, 1,539 k-points): 47 s on 4 vCPUs (Intel Xeon).", "r²SCAN single point (8 atoms, 735 k-points): 24 s on 4 vCPUs (AMD EPYC).", "Together these used 13 vCPU-minutes."]}}